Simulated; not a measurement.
{"formula": "La2MnN4", "space_group": "Pnma", "property": "plasma frequency and Fermi velocity", "method": {"name": "r²SCAN", "program": "The DFT code and BoltzTraP2 26.3.1", "known_error": "In our tests on 28 metals, its plasma frequencies missed the measured ones by 13% in the median and were mostly too high, most of all in the magnets Fe and FeSn, at 1.7 and 2.6 times the measured."}, "notes": ["BoltzTraP2 interpolated the bands from 105 irreducible k-points. The sums over the Fermi surface are at 300 K, without spin–orbit coupling. The plasma frequency is Drude's, unscreened. All electrons are taken to have one mean free path λ, which isn't calculated. Correlations that make electrons heavier are left out.", "These are the figures of the magnetic order that is given, and can change much with that order.", "The remaining notes are on the crystal's structure and ground state.", "r²SCAN can give a metal moments that are too large, or that the real one lacks, and can choose the wrong order."], "structure": {"cell": {"a": 7.284, "b": 5.519, "c": 9.991}, "sites": [["La", "4c", 0.0115, 0.25, 0.1892], ["La", "4c", 0.347, 0.25, 0.924], ["Mn", "4c", 0.2768, 0.25, 0.5769], ["N", "4c", 0.0101, 0.25, 0.914], ["N", "4c", 0.2001, 0.25, 0.4127], ["N", "8d", 0.1827, 0.5008, 0.6466]], "relaxed_in": "r²SCAN", "starting_structure": "a calculated one from the Alexandria database"}, "values": {"plasma_frequency_eV": 1.12, "rms_fermi_velocity_1e5_m_per_s": 1.62, "resistivity_times_mean_free_path_1e-16_ohm_m2": 67.0, "lowest_plasma_frequency_eV": 1.01, "highest_plasma_frequency_eV": 1.24, "resistivity_times_mean_free_path_along_best_axis_1e-16_ohm_m2": 56.4, "resistivity_times_mean_free_path_along_worst_axis_1e-16_ohm_m2": 82.8, "spin_polarisation_of_current_percent": 100}, "ground_state": {"method": "r²SCAN", "program": "dft", "energy_above_hull_meV_per_atom": 0, "magnetic_order": "ferromagnetic"}, "notes_on_the_results": {"notes": ["The plasma frequency is 1.24 eV along a, 1.11 along b and 1.01 along c, with a root mean square of 1.12.", "The resistivity times λ is 56.4 × 10⁻¹⁶ Ω m² along a, 66.7 along b and 82.8 along c, with a harmonic mean of 67.0.", "The mean plasma frequency is 1.12 eV for the majority spin and 0.00 eV for the minority spin, which add in squares. In these sums the two spins have 0.26 and 0.00 states per eV and atom. With one relaxation time, the current's spin polarisation is 100%, in favour of the majority spin.", "The remaining notes are on the crystal's structure and ground state.", "The ground state's Fermi level lies about 0.8 eV above a gap of about 0.4 eV, with 4 electrons between them for every 28 atoms."]}, "run_times": {"this_property": ["r²SCAN single point with band energies, 3 runs (28 atoms, 224 k-points, spin-polarised): from 50 s (bands at 45 k-points) to 2.6 min (bands at 320 k-points) on 16 vCPUs (AMD EPYC), summing to 4.7 min.", "BoltzTraP2, band interpolation and Boltzmann transport, 2 runs (28 atoms, 9 bands): 3 s (45 irreducible k-points) and 5 s (105 irreducible k-points) on 4 vCPUs (Intel Xeon).", "Together these used 76 vCPU-minutes."]}}